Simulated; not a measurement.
{"material": "amorphous Si₅₁P₂₆Li₂₃ oxide", "family": "silicate glasses and oxynitrides", "design": {"base": "Si", "second": "Li", "second_percent": 23, "third": "P", "third_percent": 26, "fourth": null, "fourth_percent": 0, "nitrogen": 0}, "nominal_atomic_percent": {"Li": 8.26, "O": 64.09, "P": 9.34, "Si": 18.31}, "method": "One cell of this glass, which learned potentials quenched from the melt and DFT then relaxed. One cell's values scatter about the glass's. Springs kept the hot anions from pairing. So fast a quench leaves more disorder than a real glass has, and the composition may really crystallise or unmix. VASP then calculated the cells in r²SCAN+rVV10 at one k-point, without spin. A cell counts as relaxed if no force is over 0.15 eV/Å. A learned potential proposes how the ions follow a strain or a field, and directions in which it slides are pinned. That can leave one cell's modulus a fifth too high. The moduli are Voigt's averages, an upper bound. Neighbours are counted within 1.32 times the cation's usual distance to its three nearest anions, and their means are over the cations. The mean bond length averages each kind of bond's median. The formation energy is from the elements' crystals and molecules, whose runs had their own cutoff and k-meshes, with no correction. The electrons' responses are plain r²SCAN's. The spectrum is of independent electrons on a finer mesh, with the empty bands raised by HSE06's shift. Tauc's line is fitted where α is 30,000 to 200,000 per cm, and no gap is given where it ends well below the cells' lowest transitions. The index is at 633 nm, from ε∞ in a finite field, with that spectrum's dispersion.", "check_against_measurements": {"summary": "Against measurements on dense films and bulk glasses of oxides and oxynitrides, this method's mean error, and its root-mean-square error in a change, were: density 1% low and 5% (45 cases); Young's modulus 18% low and 21% (29 cases); index 1% high and 3% (34 cases); dielectric constant κ 3% low and 37% (76 cases); Tauc gap 13% low and 23% (31 cases, and 1 with no value). Over amorphous materials of all sorts, they were 1% high and 2% for 50 bond lengths, and 1% high and 13% for 53 coordination numbers. No formation energy or thermal conductivity was compared.", "properties": {"density": {"bar": "met", "least_change_taken_as_resolved": "12%"}, "Young's modulus": {"bar": "missed, with an error in a change of 21% (23% among films), against a bar of 11% and 64% for predicting no change", "least_change_taken_as_resolved": "26%"}, "refractive index": {"bar": "missed, with an error in a change of 4.1% among films, against a bar of 3.5% and 19% for predicting no change", "least_change_taken_as_resolved": "7%"}, "dielectric constant κ": {"bar": "missed, with an error in a change of 37% (45% among films), against a bar of 15% and 90% for predicting no change", "least_change_taken_as_resolved": "45%"}, "Tauc gap": {"bar": "missed, with an error in a change of 23%, against a bar of 9% and 39% for predicting no change", "least_change_taken_as_resolved": "26%"}, "mean bond length": {"bar": "missed, with an error in a change of 2.7% among films, against a bar of 2% and 22% for predicting no change", "least_change_taken_as_resolved": "4%"}, "mean coordination number": {"bar": "missed, with an error in a change of 13% (15% among films), against a bar of 10% and 69% for predicting no change", "least_change_taken_as_resolved": "17%"}}}, "atoms_in_the_cell": {"Li": 9, "O": 65, "P": 9, "Si": 19}, "density_g_per_cm3": 2.322, "youngs_modulus_gpa": 55.738, "mean_coordination": 3.919, "mean_bond_length_angstrom": 1.685, "formation_energy_ev_per_atom": -2.709, "static_dielectric_constant": 4.964, "refractive_index": 1.494, "tauc_gap_ev": 7.276, "bulk_modulus_gpa": 30.179, "shear_modulus_gpa": 23.376, "electronic_dielectric_constant": 2.209, "hse06_gap_between_levels_at_gamma_ev": 6.225, "failures": [], "structure_from_the_learned_potential": {"cubic_cell_side_angstrom": 11.053, "positions_angstrom": {"Li": [[2.982, 0.216, 8.16], [4.177, 8.617, 9.725], [8.537, 0.944, 7.291], [1.81, 3.874, 1.256], [6.9, 2.326, 6.171], [4.748, 2.823, 9.548], [1.805, 1.403, 0.436], [2.308, 5.241, 9.223], [1.361, 2.767, 5.913]], "O": [[2.1, 5.409, 0.224], [1.011, 8.562, 7.085], [7.464, 1.939, 2.602], [5.276, 7.402, 8.294], [2.022, 4.302, 7.58], [5.337, 1.903, 5.287], [2.821, 6.574, 2.334], [5.605, 0.334, 1.335], [4.444, 2.983, 7.408], [0.049, 10.965, 7.777], [4.735, 4.762, 1.858], [3.825, 7.311, 0.111], [4.403, 5.434, 6.417], [0.675, 0.629, 10.299], [9.537, 9.269, 6.64], [0.971, 0.042, 2.85], [10.243, 8.778, 0.641], [1.476, 7.781, 0.77], [7.286, 8.017, 6.768], [10.43, 8.877, 3.366], [3.335, 2.952, 0.716], [9.935, 1.262, 2.723], [0.495, 10.294, 5.253], [6.175, 6.321, 10.283], [4.526, 0.803, 9.128], [7.856, 9.425, 4.588], [0.516, 6.573, 3.774], [2.817, 6.665, 4.886], [6.694, 1.054, 7.773], [10.233, 3.857, 10.177], [5.986, 10.121, 5.988], [6.172, 11.047, 3.713], [7.198, 4.967, 2.728], [7.99, 8.036, 10.714], [4.749, 8.026, 5.949], [5.709, 9.041, 0.07], [10.692, 6.501, 10.359], [6.749, 0.111, 9.997], [8.155, 3.752, 6.906], [0.624, 8.746, 9.495], [7.895, 0.724, 5.461], [6.255, 7.067, 1.687], [9.592, 1.549, 8.933], [5.288, 6.265, 4.021], [4.925, 2.407, 2.595], [9.414, 10.2, 9.737], [2.206, 6.991, 8.662], [9.353, 6.503, 2.498], [8.885, 5.515, 8.721], [7.953, 10.215, 0.97], [0.997, 2.335, 1.908], [8.828, 2.002, 0.388], [5.648, 9.76, 8.306], [6.538, 5.217, 8.084], [1.963, 8.789, 3.564], [5.793, 3.09, 0.251], [0.572, 2.046, 4.422], [2.841, 9.442, 8.594], [8.534, 5.366, 0.373], [4.315, 5.103, 9.126], [9.391, 3.78, 2.271], [3.193, 3.276, 5.466], [3.204, 0.94, 6.439], [7.799, 3.4, 9.369], [9.217, 7.222, 5.001]], "P": [[2.644, 6.696, 0.76], [5.853, 0.245, 8.703], [7.878, 4.429, 8.183], [0.419, 1.539, 3.041], [6.986, 10.689, 4.988], [5.453, 6.034, 8.937], [4.093, 2.085, 6.08], [1.785, 8.385, 8.449], [4.703, 3.275, 1.251]], "Si": [[0.694, 9.772, 3.743], [10.129, 7.303, 3.653], [9.143, 2.647, 10.017], [0.23, 7.922, 10.829], [9.608, 5.359, 10.21], [8.472, 8.437, 5.763], [8.9, 2.255, 1.989], [10.594, 0.242, 9.314], [0.01, 9.789, 6.688], [6.496, 7.6, 0.189], [6.037, 1.218, 2.63], [2.012, 7.173, 3.621], [5.803, 5.774, 2.583], [6.456, 10.466, 0.369], [8.612, 5.168, 1.988], [4.361, 6.603, 5.319], [5.799, 8.703, 6.997], [8.909, 9.36, 11.018], [3.415, 4.231, 6.889]]}}, "structure_relaxed_by_dft": {"cubic_cell_side_angstrom": 11.104, "positions_angstrom": {"Li": [[3.1, 0.134, 8.075], [4.203, 8.699, 9.747], [8.578, 0.77, 7.378], [1.866, 3.903, 1.31], [7.076, 2.337, 6.192], [4.804, 2.792, 9.596], [1.803, 1.433, 0.433], [2.317, 5.255, 9.229], [1.306, 3.065, 5.871]], "O": [[2.139, 5.446, 0.26], [0.963, 8.599, 7.133], [7.507, 1.945, 2.64], [5.301, 7.427, 8.317], [2.055, 4.297, 7.544], [5.496, 2.043, 5.279], [2.871, 6.688, 2.329], [5.667, 0.324, 1.385], [4.518, 2.99, 7.432], [0.006, 11.0, 7.851], [4.758, 4.761, 1.88], [3.8, 7.388, 0.07], [4.421, 5.446, 6.404], [0.604, 0.606, 10.412], [9.547, 9.326, 6.681], [0.951, 0.087, 2.924], [10.262, 8.791, 0.632], [1.448, 7.793, 0.778], [7.324, 8.028, 6.794], [10.48, 8.942, 3.379], [3.368, 2.956, 0.731], [9.991, 1.31, 2.713], [0.467, 10.345, 5.31], [6.15, 6.356, 10.325], [4.556, 0.78, 9.157], [7.88, 9.441, 4.608], [0.539, 6.645, 3.741], [2.837, 6.732, 4.883], [6.741, 1.003, 7.825], [10.227, 3.874, 10.22], [6.041, 10.145, 6.031], [6.215, 0.008, 3.777], [7.226, 5.011, 2.748], [7.989, 8.056, 10.761], [4.785, 8.05, 5.979], [5.723, 9.084, 0.089], [10.723, 6.511, 10.418], [6.751, 0.088, 10.063], [8.211, 3.839, 6.942], [0.636, 8.759, 9.548], [7.966, 0.669, 5.517], [6.239, 7.082, 1.68], [9.591, 1.53, 9.008], [5.303, 6.301, 4.03], [4.96, 2.41, 2.598], [9.427, 10.212, 9.771], [2.17, 6.997, 8.65], [9.392, 6.545, 2.521], [8.88, 5.558, 8.798], [7.991, 10.24, 0.971], [1.022, 2.359, 1.941], [8.819, 2.034, 0.397], [5.673, 9.782, 8.352], [6.55, 5.238, 8.14], [1.96, 8.878, 3.595], [5.819, 3.107, 0.259], [0.536, 2.121, 4.441], [2.834, 9.441, 8.594], [8.545, 5.409, 0.393], [4.314, 5.138, 9.119], [9.42, 3.817, 2.279], [3.257, 3.226, 5.498], [3.493, 0.849, 6.397], [7.807, 3.418, 9.392], [9.295, 7.274, 5.024]], "P": [[2.652, 6.758, 0.758], [5.886, 0.214, 8.753], [7.899, 4.472, 8.229], [0.41, 1.586, 3.068], [7.036, 10.713, 5.03], [5.46, 6.064, 8.967], [4.24, 2.091, 6.076], [1.764, 8.395, 8.474], [4.734, 3.279, 1.264]], "Si": [[0.679, 9.85, 3.789], [10.188, 7.36, 3.656], [9.139, 2.657, 10.064], [0.209, 7.939, 10.877], [9.615, 5.385, 10.279], [8.512, 8.463, 5.79], [8.927, 2.29, 1.997], [10.6, 0.231, 9.392], [11.078, 9.838, 6.744], [6.489, 7.629, 0.188], [6.078, 1.225, 2.68], [2.037, 7.259, 3.618], [5.818, 5.792, 2.595], [6.485, 10.503, 0.396], [8.643, 5.211, 2.01], [4.379, 6.638, 5.329], [5.836, 8.721, 7.035], [8.925, 9.373, 11.06], [3.478, 4.218, 6.903]]}}, "run_times": ["melt and quench on the learned potential PET-MAD-S 1.6 (with VASP's single points, to correct its pressure), 6 runs (101 to 104 atoms): 7,236 to 11,469 s each on 4 vCPUs (AMD EPYC).", "r²SCAN+rVV10 relaxation in VASP, 6 runs (101 to 104 atoms): 268 to 1,427 s each on 16 vCPUs (AMD EPYC, Intel Xeon).", "r²SCAN response to a field in VASP, 4 runs (101 to 102 atoms): 631 to 1,847 s each on 16 vCPUs (AMD EPYC, Intel Xeon).", "r²SCAN response to a field in VASP (again, by damped steps, as the Born charges had missed their sum rule), 3 runs (101 to 102 atoms): 1,430 to 2,317 s each on 16 vCPUs (AMD EPYC, Intel Xeon).", "r²SCAN+rVV10 force constants in VASP, 4 runs (101 to 102 atoms): 452 to 843 s each on 16 vCPUs (AMD EPYC, Intel Xeon).", "r²SCAN+rVV10 elastic constants in VASP, 6 runs (101 to 104 atoms): 625 to 1,243 s each on 16 vCPUs (AMD EPYC, Intel Xeon).", "HSE06 levels in VASP, 4 runs (101 to 102 atoms): 145 to 185 s each on 16 vCPUs (AMD EPYC).", "r²SCAN optical spectrum in VASP, 4 runs (101 to 102 atoms): 459 to 785 s each on 16 vCPUs (AMD EPYC, Intel Xeon)."]}